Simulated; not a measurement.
{"formula": "Ca(AsF3)(AsF6)2", "space_group": "P2_12_12_1", "property": "electric field gradients and quadrupole couplings", "method": {"name": "r²SCAN", "program": "dft", "known_error": "In our tests on 74 crystals, 83 quadrupole couplings of various elements lay typically 10% from the measured ones, and within 25% four times in five, though small ones can be far off."}, "notes": ["The gradients are for atoms at rest. Vzz is the tensor's principal value of largest size. A coupling is the size of eQVzz/h, for the isotope's tabulated quadrupole moment Q (Stone, IAEA, INDC(NDS)-0833, 2021). A site's number counts its element's sites in the structure's order.", "The remaining notes are on the crystal's structure and ground state.", "The gap of a halide in r²SCAN is typically 25 to 35% too narrow, by our tests."], "caution": "The crystal's structure or ground state is in some doubt; see the notes after the results.", "values": {"sites": {"Ca": {"Vzz_1e21_V_per_m2": 0.72, "asymmetry": 0.43, "isotope": "43Ca", "quadrupole_coupling_size_MHz": 0.71, "highest_NQR_line_MHz": 0.149}, "As1": {"Vzz_1e21_V_per_m2": -29.0, "asymmetry": 0.22, "Vzz_axis": "at 47° to its shortest bond (to F)", "isotope": "75As", "quadrupole_coupling_size_MHz": 218, "highest_NQR_line_MHz": 110}, "As2": {"Vzz_1e21_V_per_m2": -7.61, "asymmetry": 0.62, "Vzz_axis": "towards a neighbouring F", "isotope": "75As", "quadrupole_coupling_size_MHz": 57.2, "highest_NQR_line_MHz": 30.4}, "As3": {"Vzz_1e21_V_per_m2": 6.28, "asymmetry": 0.79, "Vzz_axis": "towards a neighbouring F", "isotope": "75As", "quadrupole_coupling_size_MHz": 47.3, "highest_NQR_line_MHz": 26.0}, "F1": {"Vzz_1e21_V_per_m2": 16.5, "asymmetry": 0.11}, "F2": {"Vzz_1e21_V_per_m2": 16.9, "asymmetry": 0.11}, "F3": {"Vzz_1e21_V_per_m2": 19.2, "asymmetry": 0.06}, "F4": {"Vzz_1e21_V_per_m2": 20.7, "asymmetry": 0.08}, "F5": {"Vzz_1e21_V_per_m2": 19.3, "asymmetry": 0.04}, "F6": {"Vzz_1e21_V_per_m2": 22.1, "asymmetry": 0.03}, "F7": {"Vzz_1e21_V_per_m2": 21.2, "asymmetry": 0.02}, "F8": {"Vzz_1e21_V_per_m2": 19.2, "asymmetry": 0.03}, "F9": {"Vzz_1e21_V_per_m2": 21.7, "asymmetry": 0.03}, "F10": {"Vzz_1e21_V_per_m2": 19.6, "asymmetry": 0.03}, "F11": {"Vzz_1e21_V_per_m2": 19.6, "asymmetry": 0.03}, "F12": {"Vzz_1e21_V_per_m2": 19.2, "asymmetry": 0.02}, "F13": {"Vzz_1e21_V_per_m2": 21.4, "asymmetry": 0.0}, "F14": {"Vzz_1e21_V_per_m2": 21.0, "asymmetry": 0.08}, "F15": {"Vzz_1e21_V_per_m2": 16.9, "asymmetry": 0.04}}}, "structure": {"cell": {"a": 9.866, "b": 10.415, "c": 11.074}, "sites": [["Ca", "4a", 0.0014, 0.1338, 0.369], ["As", "4a", 0.0347, 0.2595, 0.0185], ["As", "4a", 0.2462, 0.5587, 0.8482], ["As", "4a", 0.2431, 0.0631, 0.6499], ["F", "4a", 0.0217, 0.708, 0.3377], ["F", "4a", 0.0175, 0.9172, 0.4469], ["F", "4a", 0.1394, 0.144, 0.5445], ["F", "4a", 0.1644, 0.4127, 0.8573], ["F", "4a", 0.1527, 0.6197, 0.9714], ["F", "4a", 0.1272, 0.6162, 0.751], ["F", "4a", 0.1241, 0.947, 0.6731], ["F", "4a", 0.1465, 0.0146, 0.2519], ["F", "4a", 0.1812, 0.1558, 0.7644], ["F", "4a", 0.1296, 0.8193, 0.1268], ["F", "4a", 0.1674, 0.2928, 0.3374], ["F", "4a", 0.1566, 0.5003, 0.2263], ["F", "4a", 0.1312, 0.4911, 0.4475], ["F", "4a", 0.1847, 0.0215, 0.0323], ["F", "4a", 0.1975, 0.2827, 0.0679]], "relaxed_in": "r²SCAN", "starting_structure": "a calculated one from the Materials Project"}, "ground_state": {"method": "r²SCAN", "program": "dft", "energy_above_hull_meV_per_atom": 0, "magnetic_order": "none"}, "notes_on_the_results": {"notes": ["By Löwdin's projections, As1's p orbital along the axis of Vzz holds 0.79 electrons, and the two across it 0.44 each on average; As2's p orbital along the axis of Vzz holds 0.55 electrons, and the two across it 0.56 each on average; As3's p orbital along the axis of Vzz holds 0.56 electrons, and the two across it 0.56 each on average. These counts move charge from anions to cations, so they compare only between sites with like neighbours, and to about 0.03 electron. In our tests such counts followed large changes of a gradient, but not always those of about 10%.", "The remaining notes are on the crystal's structure and ground state.", "The crystal's relaxation moved far from the starting structure."]}, "run_times": {"this_property": ["r²SCAN single point with electric field gradients (76 atoms, 36 k-points): 2.0 min on 16 vCPUs (Intel Xeon).", "r²SCAN single point (76 atoms, 36 k-points): 2.3 min on 16 vCPUs (Intel Xeon).", "Together these used 68 vCPU-minutes."]}}